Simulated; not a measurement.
{"series": "Substitutes for In, and its vacancy, at the 30° Shockley partial (In core) in InP", "what_changes": "the defect", "about": "These values are gathered from the members' own records, and the series may have further members that aren't given here. A pair of members is compared in the methods that have both. The methods disagree on it if two put it in opposite orders, each by more than any stated margin, and it's otherwise too close to tell if one is within that margin. Signs are counted likewise. A percentage is null where the mean size is within the margin. Agreement between methods doesn't show that they're right.", "quantities": [{"quantity": "the binding energy at the best place found, with the Fermi level at mid-gap unless a note says otherwise, in eV (positive for attraction)", "methods_and_checks": ["Plane-wave PAW DFT, on periodic arrays of dislocations 1 to 4 nm apart. r²SCAN relaxed the structures, and the other methods are single points. This kind of calculation missed its small check against measurements. In Si, r²SCAN binds neutral O 44% and neutral B 90% more strongly than measured, and neutral Au 53% more weakly, though measurements average over sites. A weaker check of sites, mostly against images of nitride alloys, passed with 9 of 10: in eight cases in GaN, AlN and diamond (four from one experiment) r²SCAN puts the solute on the observed side of the core, as its size alone would, and in GaN it picks the dislocation that gathers more Al, but not the one that gathers more Mg. Binding energies in other hosts, and the charge levels, are unchecked."], "members": [{"member": "vacancy", "note": "Its charge is +1 at the core and +1 in the perfect crystal. Its Fermi level is 65% of the way up the gap. Its record lists doubts.", "r²SCAN": 1.93, "HSE06": 1.92, "dielectric-dependent r²SCAN hybrid": 2.03}, {"member": "Be", "note": "Its charge is +1 at the core and −1 in the perfect crystal. Its Fermi level is 65% of the way up the gap. Its record lists doubts.", "r²SCAN": 0.73, "HSE06": 0.85, "dielectric-dependent r²SCAN hybrid": 0.69}, {"member": "B", "note": "Its charge is +2 at the core and 0 in the perfect crystal. Its Fermi level is 65% of the way up the gap. Its record lists doubts."}, {"member": "C", "note": "Its charge is +1 at the core and +1 in the perfect crystal. Its Fermi level is 65% of the way up the gap. The guest has left its site and is bonded to In, as when it changes places with a neighbour, both at the core and in the perfect crystal. Its record lists doubts.", "r²SCAN": 1.78, "HSE06": 1.84, "dielectric-dependent r²SCAN hybrid": 1.85}, {"member": "Mg", "note": "Its charge is +1 at the core and −1 in the perfect crystal. Its Fermi level is 65% of the way up the gap. Its record lists doubts.", "r²SCAN": 0.44, "dielectric-dependent r²SCAN hybrid": 0.37}, {"member": "Al", "note": "Its Fermi level is 65% of the way up the gap.", "r²SCAN": 0.13, "HSE06": 0.14, "dielectric-dependent r²SCAN hybrid": 0.14}, {"member": "Si", "note": "Its charge is +1 at the core and +1 in the perfect crystal. Its Fermi level is 65% of the way up the gap. Its record lists doubts.", "r²SCAN": 0.71, "HSE06": 0.74, "dielectric-dependent r²SCAN hybrid": 0.74}, {"member": "P", "note": "Its charge is +2 at the core and +2 in the perfect crystal. Its Fermi level is 65% of the way up the gap. Its record lists doubts.", "r²SCAN": 1.9, "HSE06": 1.94, "dielectric-dependent r²SCAN hybrid": 1.97}, {"member": "Ti", "note": "Its Fermi level is 65% of the way up the gap.", "r²SCAN": 0.25, "HSE06": 0.23, "dielectric-dependent r²SCAN hybrid": 0.24}, {"member": "Cr", "note": "Its charge is +1 at the core and −1 in the perfect crystal. Its Fermi level is 65% of the way up the gap. Its record lists doubts.", "r²SCAN": 0.69, "HSE06": 0.9, "dielectric-dependent r²SCAN hybrid": 0.68}, {"member": "Mn", "note": "Its charge is +1 at the core and −1 in the perfect crystal. Its Fermi level is 65% of the way up the gap. Its record lists doubts.", "r²SCAN": 0.4, "HSE06": 0.57, "dielectric-dependent r²SCAN hybrid": 0.36}, {"member": "Fe", "note": "Its charge is +1 at the core and −1 in the perfect crystal. Its Fermi level is 65% of the way up the gap. Its record lists doubts.", "HSE06": 0.7, "dielectric-dependent r²SCAN hybrid": 0.54}, {"member": "Ni", "note": "Its charge is 0 at the core and −1 in the perfect crystal. Its Fermi level is 65% of the way up the gap.", "r²SCAN": 0.76, "HSE06": 0.71, "dielectric-dependent r²SCAN hybrid": 0.59}, {"member": "Cu", "note": "Its charge is 0 at the core and −2 in the perfect crystal. Its Fermi level is 65% of the way up the gap.", "r²SCAN": 1.27, "HSE06": 1.51, "dielectric-dependent r²SCAN hybrid": 1.29}, {"member": "Ga", "note": "Its Fermi level is 65% of the way up the gap.", "r²SCAN": 0.14, "HSE06": 0.14, "dielectric-dependent r²SCAN hybrid": 0.15}, {"member": "Ge", "note": "Its charge is +1 at the core and +1 in the perfect crystal. Its Fermi level is 65% of the way up the gap. Its record lists doubts.", "r²SCAN": 0.93, "HSE06": 0.94, "dielectric-dependent r²SCAN hybrid": 0.96}, {"member": "As", "note": "Its charge is +2 at the core and +1 in the perfect crystal. Its Fermi level is 65% of the way up the gap. Its record lists doubts.", "r²SCAN": 1.64, "HSE06": 1.77, "dielectric-dependent r²SCAN hybrid": 1.67}, {"member": "Cd", "note": "Its charge is +1 at the core and −1 in the perfect crystal. Its Fermi level is 65% of the way up the gap. Its record lists doubts.", "r²SCAN": 0.65, "HSE06": 0.79, "dielectric-dependent r²SCAN hybrid": 0.59}, {"member": "Sn", "note": "Its charge is +1 at the core and +1 in the perfect crystal. Its Fermi level is 65% of the way up the gap. Its record lists doubts.", "r²SCAN": 0.74, "HSE06": 0.75, "dielectric-dependent r²SCAN hybrid": 0.76}, {"member": "Au", "note": "Its charge is 0 at the core and −2 in the perfect crystal. Its Fermi level is 65% of the way up the gap.", "r²SCAN": 1.54, "HSE06": 1.7, "dielectric-dependent r²SCAN hybrid": 1.54}]}]}